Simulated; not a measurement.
{"formula": "K2NaNbO4", "space_group": "I-4", "property": "effective masses", "method": {"name": "r²SCAN without spin–orbit coupling or phonons, as the bare bands' conductivity masses, averaged over each edge's carriers at 300 K", "program": "The DFT code and BoltzTraP2 26.3.1", "known_error": "We have no test on bands as narrow as its holes', whose masses depend strongly on the functional, and whose real carriers often hop as small polarons, while in our tests the electrons' masses of 12 semiconductors were 8% off HSE06's."}, "notes": ["A carrier's mass is the harmonic mean over directions.", "The distance to the next band is the least at one k-point, among the states within 0.1 eV of the edge.", "Coordinates of k are in the reciprocal axes of the conventional cell.", "The remaining notes are on the crystal's structure and ground state.", "In a wide-gap oxide of Ti, V, Nb, Ta, Mo or W, the gap in r²SCAN is typically 0 to 15% below the measured edge of absorption, by our tests."], "caution": "Some of these results are doubtful; see the notes after them.", "values": {"electron_mass_mₑ": 0.69, "electron_masses_by_direction_mₑ": {"in the ab plane": 0.66, "along c": 0.76}, "electron_density_of_states_mass_mₑ": 0.69, "effective_density_of_conduction_states_at_300_K_per_cm3": 1.4e+19, "conduction_bottom_at": "Γ", "distance_to_the_next_conduction_band_eV": 1.4, "hole_mass_mₑ": 17, "hole_masses_by_direction_mₑ": {"in the ab plane": 14, "along c": 32}, "hole_density_of_states_mass_mₑ": 29, "effective_density_of_valence_states_at_300_K_per_cm3": 4e+21, "valence_top_at": "near k = (0.38, 0.57, 0.1)", "distance_to_the_next_valence_band_eV": 0.0}, "structure": {"cell": {"a": 6.164, "c": 7.542}, "sites": [["K", "2a", 0, 0, 0], ["K", "2c", 0, 0.5, 0.25], ["Na", "2b", 0, 0, 0.5], ["Nb", "2d", 0, 0.5, 0.75], ["O", "8g", 0.1547, 0.3032, 0.6132]], "relaxed_in": "r²SCAN", "starting_structure": "a calculated one from the Alexandria database"}, "ground_state": {"method": "r²SCAN", "program": "dft", "energy_above_hull_meV_per_atom": 33, "magnetic_order": "none"}, "notes_on_the_results": {"notes": ["HSE06 puts the valence top at zone-boundary point k = (0, 0, 1), so the holes' masses may differ from these."]}, "run_times": {"this_property": ["r²SCAN single point with band energies, 3 runs (8 atoms, 4×4×4 k-mesh): from 8 s (bands at 1 k-point) to 14 s (bands at 75 k-points) on 4 vCPUs (Intel Xeon), summing to 32 s.", "r²SCAN single point with band energies, 3 runs (8 atoms, 4×4×4 k-mesh): from 6 s (bands at 298 k-points) to 10 s (bands at 320 k-points) on 16 vCPUs (AMD EPYC), summing to 23 s.", "BoltzTraP2, band interpolation and Boltzmann transport (8 atoms, 7 bands, 385 irreducible k-points): 7 s on 4 vCPUs (AMD EPYC).", "Together these used 8.7 vCPU-minutes."]}}